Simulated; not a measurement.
{"formula": "SrCa3Ni", "space_group": "Pm-3m", "property": "magnetic moments under pressure", "method": {"name": "r²SCAN, from cells of slightly less and more volume with the shape and atoms relaxed, at 0 K", "program": "dft", "known_error": "In our tests of r²SCAN on three strongly magnetic metals, the net moment's fall with pressure was within 12% of the measured one in two of them, but three times too small in YFe₂, and in 29 crystals whose d ln m/d ln V was 1 or more, another meta-GGA found no magnetic order in half, and typically differed by a factor of two in the rest."}, "notes": ["The remaining notes are on the crystal's structure and ground state.", "r²SCAN can give a metal moments that are too large, or that the real one lacks, and can choose the wrong order."], "structure": {"cell": {"a": 5.659}, "sites": [["Sr", "1a", 0, 0, 0], ["Ca", "3c", 0, 0.5, 0.5], ["Ni", "1b", 0.5, 0.5, 0.5]], "relaxed_in": "r²SCAN", "starting_structure": "a calculated one from the Alexandria database"}, "values": {"log_moment_slope_with_log_volume": 0.75, "hydrostatic_bulk_modulus_GPa": 24.1}, "ground_state": {"method": "r²SCAN", "program": "dft", "energy_above_hull_meV_per_atom": 46, "magnetic_order": "ferromagnetic"}, "notes_on_the_results": {"notes": ["With 2% less and more volume (steps of 0.02 in ln V), and the shape and atoms relaxed, in the same magnetic order, the pressure changes by +0.50 and −0.46 GPa, which is a bulk modulus of 24.1 GPa.", "The integral of the spin density's size, which is 0.32 μB per atom, changes by −1.54% when squeezed and by +1.45% when stretched, so d ln m/d ln V is 0.75. The net moment changes by +0.002 and −0.002 μB per formula unit."]}, "run_times": {"this_property": ["r²SCAN relaxation in a fixed cell, 3 runs (5 atoms, 500 k-points, spin-polarised, 1 step): 10 to 17 s each on 16 vCPUs (Intel Xeon), summing to 38 s."]}}